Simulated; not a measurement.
{"formula": "Rh6Zn5P", "space_group": "Immm", "property": "relaxed structure and formation energy", "method": {"name": "r²SCAN", "program": "dft", "known_error": "On alloys and other crystals with few anions or none in our tests, it missed measured formation enthalpies by 0.05 eV per atom and volumes by 1.5% on average. Its competing phases and elements may have used any of our builds. Put on one zero, their energies agreed within 0.13 meV per atom in nine of ten, but about one magnetic run in fifty ended in another state."}, "notes": ["A learned potential took the relaxation's first steps, and DFT finished it. No distortion of lower symmetry was looked for, except any that an order of spins or orbitals brings, so the crystal may be unstable against one.", "The hull is built from a list of measured and predicted phases of these elements, in the same method. Most of those were relaxed by a learned potential and then loosely by DFT, which in a few left the potential's cell as it was.", "In our tests the cohesive energies of 22 transition metals missed by 0.4 eV per atom on average, and a compound carries its elements' errors in proportion.", "The states at the Fermi level are averaged over about 0.1 eV.", "A label such as Rh1 counts that element's sites, in the structure's order.", "The formation energy is relative to fcc Rh, hcp Zn and black P (measured enthalpies usually start from red P or else from white P, which lies higher).", "Our list of phases has no other structure of this formula, so none was compared."], "values": {"formation_energy_eV_per_atom": -0.554, "energy_above_hull_meV_per_atom": 0, "cohesive_energy_eV_per_atom": 4.17, "band_gap_eV": 0.0, "states_at_fermi_level_per_eV_per_atom": 0.29, "unenhanced_sommerfeld_coefficient_mJ_per_K2_per_mol_of_atoms": 0.68, "density_g_per_cm3": 10.3, "volume_Å3_per_atom": 13.11, "magnetic_order": "none", "dimensions_of_bonding": 3, "is_polar": false, "nearest_neighbours_Å": {"Rh–P": 2.42, "Rh–Zn": 2.52}, "neighbours": {"Rh1": "2 P at 2.50 Å, 6 Zn (2 at 2.63, 2 at 2.65 and 2 at 2.66 Å) and 5 Rh (1 at 2.74 and 4 at 2.87 Å)", "Rh2": "1 P at 2.42 Å, 7 Zn at 2.52 to 2.65 Å and 6 Rh at 2.84 to 3.16 Å", "Zn1": "8 Rh (4 at 2.52 and 4 at 2.65 Å) and 4 Zn at 2.94 Å", "Zn2": "8 Rh (4 at 2.62, 2 at 2.63 and 2 at 2.65 Å) and 6 Zn (2 at 2.84, 2 at 2.94 and 2 at 3.01 Å)", "Zn3": "8 Rh (4 at 2.55, 2 at 2.56 and 2 at 2.66 Å) and 4 Zn (2 at 2.84 and 2 at 3.01 Å)", "P": "8 Rh (4 at 2.42 and 4 at 2.50 Å) [PRh₈ cube]"}, "lowest_mixture_of_other_formulas": [{"formula": "Rh3Zn4", "space_group": "R-3", "share_of_atoms": 0.583, "formation_energy_eV_per_atom": -0.451, "structure_is_from": "Alexandria"}, {"formula": "Rh2P", "space_group": "Fm-3m", "share_of_atoms": 0.25, "formation_energy_eV_per_atom": -0.844, "structure_is_from": "the Materials Project"}, {"formula": "RhZn", "space_group": "Pm-3m", "share_of_atoms": 0.167, "formation_energy_eV_per_atom": -0.436, "structure_is_from": "the Materials Project"}], "energy_above_that_mixture_meV_per_atom": -7}, "structure": {"cell": {"a": 4.186, "b": 6.003, "c": 12.519}, "sites": [["Rh", "4g", 0, 0.2718, 0], ["Rh", "8l", 0, 0.2366, 0.343], ["Zn", "2b", 0, 0.5, 0.5], ["Zn", "4i", 0, 0, 0.1646], ["Zn", "4j", 0.5, 0, 0.3178], ["P", "2c", 0.5, 0.5, 0]], "relaxed_in": "r²SCAN", "before_relaxation": {"source": "a guess, made by putting other elements into another crystal's structure, and relaxing or resizing it with learned potentials", "space_group": "Immm", "cell": {"a": 4.183, "b": 6.016, "c": 12.509}, "sites": [["Rh", "4g", 0, 0.2729, 0], ["Rh", "8l", 0, 0.2364, 0.3441], ["Zn", "2b", 0, 0.5, 0.5], ["Zn", "4i", 0, 0, 0.1652], ["Zn", "4j", 0.5, 0, 0.3184], ["P", "2c", 0.5, 0.5, 0]]}}, "notes_on_the_results": {"notes": ["The relaxed crystal is itself among the listed phases, one built by analogy with a form of Rh₆Be₅P.", "No lower state came from starting with parallel spins."]}, "run_times": {"relaxation_and_ground_state": ["The learned potential PET-MAD, first guess at the structure, which DFT may not use (12 atoms): 12 s on 4 vCPUs (AMD EPYC).", "r²SCAN single point, 5 runs (12 atoms): from 10 s (192 k-points, light settings) to 23 s (540 k-points) on 4 vCPUs (AMD EPYC), summing to 85 s.", "r²SCAN relaxation (12 atoms, 243 k-points, 5 steps): 9 s on 16 vCPUs (AMD EPYC).", "r²SCAN single point with band energies (12 atoms, 320 k-points, bands at 233 k-points): 15 s on 16 vCPUs (AMD EPYC).", "Together these used 13 vCPU-minutes."]}}